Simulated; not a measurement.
{"formula": "Nb15In", "space_group": "Pm-3m", "property": "relaxed structure and formation energy", "method": {"name": "r²SCAN", "program": "dft", "known_error": "On alloys and other crystals with few anions or none in our tests, it missed measured formation enthalpies by 0.05 eV per atom and volumes by 1.5% on average. Its competing phases and elements may have used any of our builds. Put on one zero, their energies agreed within 0.13 meV per atom in nine of ten, but about one magnetic run in fifty ended in another state."}, "notes": ["A learned potential took the relaxation's first steps, and DFT finished it. No distortion of lower symmetry was looked for, except any that an order of spins or orbitals brings, so the crystal may be unstable against one.", "The hull is built from a list of measured and predicted phases of these elements, in the same method. Most of those were relaxed by a learned potential and then loosely by DFT, which in a few left the potential's cell as it was.", "In our tests the cohesive energies of 22 transition metals missed by 0.4 eV per atom on average, and a compound carries its elements' errors in proportion.", "The states at the Fermi level are averaged over about 0.1 eV.", "A label such as Nb1 counts that element's sites, in the structure's order.", "The formation energy is relative to bcc Nb and tetragonal In.", "Our list of phases has no other structure of this formula, so none was compared."], "structure": {"cell": {"a": 6.634}, "sites": [["Nb", "1a", 0, 0, 0], ["Nb", "3c", 0, 0.5, 0.5], ["Nb", "3d", 0.5, 0, 0], ["Nb", "8g", 0.2436, 0.2436, 0.2436], ["In", "1b", 0.5, 0.5, 0.5]], "relaxed_in": "r²SCAN", "before_relaxation": {"source": "a guess, made by putting other elements into another crystal's structure, and relaxing or resizing it with learned potentials", "space_group": "Pm-3m", "cell": {"a": 6.652}, "sites": [["Nb", "1a", 0, 0, 0], ["Nb", "3c", 0, 0.5, 0.5], ["Nb", "3d", 0.5, 0, 0], ["Nb", "8g", 0.246, 0.246, 0.246], ["In", "1b", 0.5, 0.5, 0.5]]}}, "values": {"formation_energy_eV_per_atom": -0.015, "energy_above_hull_meV_per_atom": 6, "cohesive_energy_eV_per_atom": 6.19, "band_gap_eV": 0.0, "states_at_fermi_level_per_eV_per_atom": 1.15, "unenhanced_sommerfeld_coefficient_mJ_per_K2_per_mol_of_atoms": 2.72, "density_g_per_cm3": 8.58, "volume_Å3_per_atom": 18.25, "magnetic_order": "none", "dimensions_of_bonding": 3, "is_polar": false, "nearest_neighbours_Å": {"Nb–Nb": 2.8, "Nb–In": 2.95}, "neighbours": {"Nb1": "14 Nb (8 at 2.80 and 6 at 3.32 Å)", "Nb2": "12 Nb (8 at 2.90 and 4 at 3.32 Å) and 2 In at 3.32 Å", "Nb3": "14 Nb (8 at 2.85 and 6 at 3.32 Å)", "Nb4": "13 Nb at 2.80 to 3.40 Å and 1 In at 2.95 Å", "In": "14 Nb (8 at 2.95 and 6 at 3.32 Å)"}, "lowest_mixture_of_other_formulas": [{"formula": "Nb", "share_of_atoms": 0.75}, {"formula": "Nb3In", "space_group": "P4/mmm", "share_of_atoms": 0.25, "formation_energy_eV_per_atom": -0.085, "structure_is_from": "Alexandria"}], "energy_above_that_mixture_meV_per_atom": 6}, "notes_on_the_results": {"notes": ["The relaxed crystal is itself among the listed phases, one built by analogy with a form of TaNb₁₄In.", "No lower state came from starting with parallel or opposed spins."]}, "run_times": {"relaxation_and_ground_state": ["The learned potential PET-MAD, first guess at the structure, which DFT may not use (16 atoms): 10 s on 4 vCPUs (AMD EPYC).", "r²SCAN single point, 14 runs (16 atoms): from 9 s (108 k-points, light settings) to 47 s (686 k-points) on 4 vCPUs (AMD EPYC), summing to 4.2 min.", "r²SCAN single point, 3 runs (32 atoms, 4×4×4 k-mesh, spin-polarised, light settings): 14 to 21 s each on 16 vCPUs (AMD EPYC), summing to 49 s.", "r²SCAN relaxation (16 atoms, 128 k-points, 5 steps): 8 s on 16 vCPUs (AMD EPYC).", "r²SCAN single point with band energies (16 atoms, 256 k-points, bands at 48 k-points): 11 s on 16 vCPUs (AMD EPYC).", "Together these used 36 vCPU-minutes."]}}